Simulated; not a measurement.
{"formula": "SrCaSeS", "space_group": "R3m", "property": "band gap under pressure", "method": {"name": "r²SCAN+rVV10, from cells of slightly less and more volume with the shape and atoms relaxed, at 0 K", "program": "dft", "known_error": "In our tests of r²SCAN on nine mostly stiff crystals without moments, the gap's dE/d ln V was on average 1.0 eV from the measured one and its dE/dP 7 meV per GPa, though a soft crystal's error per GPa can be many times that."}, "notes": ["The remaining notes are on the crystal's structure and ground state.", "The gap in r²SCAN+rVV10 is typically 20 to 30% too narrow, by our tests."], "values": {"gap_slope_with_pressure_meV_per_GPa": -43.2, "gap_slope_with_log_volume_eV": 2.33, "least_direct_gap_slope_with_log_volume_eV": 1.65, "hydrostatic_bulk_modulus_GPa": 54.0}, "structure": {"cell": {"a": 4.212, "c": 20.676}, "sites": [["Sr", "3a", 0, 0, 0], ["Ca", "3a", 0, 0, 0.4944], ["Se", "3a", 0, 0, 0.2425], ["S", "3a", 0, 0, 0.7513]], "relaxed_in": "r²SCAN+rVV10", "starting_structure": "a calculated one from the Alexandria database"}, "ground_state": {"method": "r²SCAN+rVV10", "program": "dft", "energy_above_hull_meV_per_atom": 30, "band_gap_eV": 2.56, "magnetic_order": "none"}, "notes_on_the_results": {"notes": ["With 2% less and more volume (steps of 0.02 in ln V), and the shape and atoms relaxed, the pressure changes by +1.13 and −1.03 GPa, which is a bulk modulus of 54.0 GPa. Each 1% of volume changes a by 0.34% and c by 0.32%.", "The r²SCAN+rVV10 gap changes by −48 meV when squeezed and by +45 meV when stretched, so dE/d ln V is 2.33 eV and dE/dP is −43.2 meV per GPa.", "The least direct gap changes by −35 meV when squeezed and by +31 meV when stretched, so its dE/d ln V is 1.65 eV and its dE/dP is −30.6 meV per GPa."]}, "run_times": {"this_property": ["r²SCAN+rVV10 relaxation in a fixed cell, 5 runs (4 atoms, 392 k-points): from 10 s (1 step) to 17 s (3 steps) on 4 vCPUs (AMD EPYC), summing to 66 s.", "r²SCAN+rVV10 single point with band energies, 3 runs (4 atoms, 108 k-points, bands at 39 k-points): 7 s each on 4 vCPUs (AMD EPYC), summing to 21 s.", "Together these used 5.8 vCPU-minutes."]}}